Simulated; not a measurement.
{"formula": "Pd14AgAl", "space_group": "Amm2", "property": "magnetic ground state among collinear orders", "method": {"name": "r²SCAN", "program": "dft", "known_error": "On metals with no moment on V to Ni or in an f shell in our tests, it told rightly whether a magnet has a net moment or is an antiferromagnet in 4 of 7, gave moments to 7 of 18 that have no magnetic order, and made weak magnets' moments several times too large. Its competing phases and elements may have used any of our builds. Put on one zero, their energies agreed within 0.13 meV per atom in nine of ten, but about one magnetic run in fifty ended in another state."}, "notes": ["The moments are spins alone, and a site's is that within a sphere whose radius is about 0.4 of its atom's shortest bond.", "A label such as Pd1 counts that element's sites, in the structure's order."], "caution": "Some of these results are doubtful; see the notes after them.", "values": {"magnetic_order": "ferromagnetic", "kind_of_order_is_decided_in_this_method": false, "net_moment_μB_per_formula_unit": 3.35, "magnetisation_T": 0.16, "site_moments_μB": {"Pd1": 0.3, "Pd2": 0.35, "Pd3": 0.26, "Pd4": 0.23, "Pd5": 0.37, "Pd6": 0.16, "Pd7": 0.21}, "spin_polarisation_at_fermi_level_percent": -59, "list_of_orders": [{"order": "parallel spins", "energy_meV_per_magnetic_atom": 0}, {"order": "spins opposed in all of the Pd4–Pd4 pairs at 4.42 Å (0.2 μB on only 6/7 of the Pd)", "energy_meV_per_magnetic_atom": 2.9}, {"order": "no moments", "energy_meV_per_magnetic_atom": 6.0}]}, "structure": {"cell": {"a": 9.049, "b": 5.555, "c": 9.538}, "sites": [["Pd", "2a", 0, 0, 0], ["Pd", "2a", 0, 0, 0.4997], ["Pd", "4c", 0.2473, 0, 0.6669], ["Pd", "4c", 0.2556, 0, 0.1689], ["Pd", "4d", 0, 0.2489, 0.2502], ["Pd", "4e", 0.5, 0.2478, 0.5849], ["Pd", "8f", 0.2542, 0.2461, 0.4165], ["Ag", "2b", 0.5, 0, 0.8336], ["Al", "2b", 0.5, 0, 0.336]], "relaxed_in": "r²SCAN", "starting_structure": "a calculated one from the Alexandria database"}, "ground_state": {"method": "r²SCAN", "program": "dft", "energy_above_hull_meV_per_atom": 42}, "notes_on_the_results": {"notes": ["By their coarse meshes of k-points, the list's energies can be several meV off.", "The polarisation is averaged over about 0.1 eV, and is negative since it favours the minority spin.", "The magnetic order is undecided, since the lowest states are too close to rank with confidence. One of them has opposed spins and no net moment, and the values are for another. DFT often gives a metal weak moments that the real one lacks, so this one's may not be real.", "This is the lowest state found from 11 collinear starts. The list's distances and energies, per magnetic atom, are from rougher runs with fewer k-points, on the structure relaxed from parallel spins. With the full k-points, and relaxed only where that promised a gain, the best other state lies 2.6 meV per magnetic atom higher. The atoms that count as magnetic here are 6/7 of the Pd."]}}